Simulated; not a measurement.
{"formula": "La3AuSnS7", "space_group": "P6_3", "property": "electronic permittivity and Born charges", "method": {"name": "HSE06 perturbation theory, with the ions held, on the structure from r²SCAN", "program": "dft", "known_error": "In our tests of HSE06 on 19 crystals without moments, the electronic permittivity was typically 2% from the measured one, and at worst 35% too low."}, "notes": ["The indices and the reflectance, at normal incidence, hold well below the gap and above the vibrations, and the polarisability is by Clausius and Mossotti's relation. A single permittivity is a mean over directions, and the single index and the reflectance follow from the mean electronic permittivity. The principal indices are listed lowest first, and the birefringence is their spread.", "Tensors have x along a and y in the plane of a and b, and a Born tensor is that of the atom at its site's listed position, with a row for each direction of the field. An element's sites are numbered in the structure's order.", "The structure's stability wasn't tested in HSE06.", "The values leave out spin–orbit coupling.", "The remaining notes are on the crystal's structure and ground state.", "The gap in r²SCAN is typically 20 to 30% too narrow, by our tests."], "structure": {"cell": {"a": 10.453, "c": 6.091}, "sites": [["La", "6c", 0.1312, 0.3579, 0], ["Au", "2a", 0, 0, 0.0366], ["Sn", "2b", "1/3", "2/3", 0.4216], ["S", "2b", "1/3", "2/3", 0.8089], ["S", "6c", 0.0947, 0.5776, 0.2548], ["S", "6c", 0.0996, 0.2656, 0.523]], "relaxed_in": "r²SCAN", "starting_structure": "a guess, made by putting other elements into another crystal's structure, and relaxing or resizing it with learned potentials"}, "values": {"electronic_permittivity": 6.66, "refractive_index": 2.58, "principal_refractive_indices": [2.554, 2.593, 2.593], "birefringence": 0.04, "reflectance_below_the_gap": 0.195, "electronic_polarisability_Å3_per_formula_unit": 45.0, "electronic_permittivity_tensor": [[6.73, 0, 0], [0, 6.73, 0], [0, 0, 6.52]], "born_charges_e": [{"site": "La", "mean": 4.18, "tensor": [[3.57, -0.19, 0.39], [-0.09, 5.09, 0.58], [0.24, 0.01, 3.89]]}, {"site": "Au", "mean": 0.37, "tensor": [[0.44, -0.02, 0], [0.02, 0.44, 0], [0, 0, 0.24]]}, {"site": "Sn", "mean": 3.28, "tensor": [[3.18, 0.13, 0], [-0.13, 3.18, 0], [0, 0, 3.48]]}, {"site": "S1", "mean": -2.25, "tensor": [[-2.11, -0.03, 0], [0.03, -2.11, 0], [0, 0, -2.54]]}, {"site": "S2", "mean": -2.28, "tensor": [[-2.59, 0.24, 0.21], [0.34, -2.42, -0.2], [0.36, -0.12, -1.82]]}, {"site": "S3", "mean": -2.37, "tensor": [[-2.8, -0.08, 0.08], [-0.23, -1.86, -0.16], [0, -0.14, -2.46]]}]}, "ground_state": {"method": "r²SCAN", "program": "dft", "energy_above_hull_meV_per_atom": 0, "magnetic_order": "none"}, "run_times": {"this_property": ["HSE06 single point (24 atoms, 12 k-points): 32 s on 16 vCPUs (AMD EPYC).", "HSE06 DFPT permittivity and Born charges with their ground state (24 atoms, 12 k-points, further k-points of its own for the field's response): 3.9 min on 32 vCPUs (Intel Xeon).", "Together these used 2.2 vCPU-hours."]}}